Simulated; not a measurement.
{"formula": "Tl3TiSb3S8", "space_group": "R-3m", "property": "refractive index and optical absorption", "method": {"name": "r²SCAN+rVV10 by independent particles, moved to HSE06's gap, without excitons, local fields, phonons or spin–orbit coupling", "program": "dft", "known_error": "In our tests on 54 crystals with direct gaps over 1.2 eV, it missed the refractive index measured below the gap by 3% on average, while Abbe numbers were about a quarter too high, and absorption near the edge was often only half the measured."}, "notes": ["If p, d or f levels of Tl and Sb form a band edge, spin–orbit coupling mixes them, which can brighten a weak or forbidden transition, though not one that parity forbids, and can shrink the spread between polarisations.", "The onsets share the error of HSE06's gap. In our tests on 56 compounds of Tl, Pb or Bi, HSE06 without spin–orbit coupling missed the measured gap by 0.5 eV on average, and was usually too wide.", "The remaining notes are on the crystal's structure and ground state.", "With spin–orbit coupling a gap in r²SCAN+rVV10 is usually too narrow, so it needn't be nearer the real one than the gap without."], "caution": "Some of these results are doubtful; see the notes after them.", "values": {"refractive_index_at_long_wavelengths": 3.91, "electronic_permittivity": 15.3, "refractive_index_at_589_nm": 3.45, "refractive_index_at_589_nm_by_polarisation": {"across c": 2.96, "along c": 4.3}, "birefringence_at_long_wavelengths": 0.52, "birefringence_at_589_nm": 1.34, "abbe_number": null, "onset_of_direct_absorption_at_1_per_μm_eV": 1.18, "onset_above_band_gap_eV": 0.5, "onset_of_direct_absorption_at_10_per_μm_eV": 1.25, "direct_absorption_at_589_nm_per_μm": 18, "efficiency_of_an_ideal_solar_cell_0.5_μm_thick_by_direct_absorption_percent": 15.5}, "structure": {"cell": {"a": 7.738, "c": 22.273}, "sites": [["Tl", "9d", 0.5, 0, 0.5], ["Ti", "3a", 0, 0, 0], ["Sb", "9e", 0.5, 0, 0], ["S", "6c", 0, 0, 0.2634], ["S", "18h", 0.1532, 0.8468, 0.063]], "relaxed_in": "r²SCAN+rVV10", "starting_structure": "a calculated one from the Alexandria database"}, "ground_state": {"method": "r²SCAN+rVV10", "program": "dft", "energy_above_hull_meV_per_atom": 40, "magnetic_order": "none"}, "notes_on_the_results": {"notes": ["Every transition is moved up by 0.20 eV, which makes the least direct gap 0.91 eV, as in HSE06. The band gap in HSE06 is 0.68 eV, and without phonons nothing is absorbed between the two.", "The transition across r²SCAN+rVV10's least direct gap, at Γ, is weak: its Kane energy 2|p|²/m is 0.34 eV, as a mean over polarisations (0.00 across c and 1.0 along c). The first transition at that point whose mean Kane energy is 1 eV or more lies 0.43 eV higher.", "Some polarisation reaches 1 per μm at 1.17 eV, and at 1.34 eV all of them do, a spread of 0.17 eV. By axis, it is first reached at 1.17 eV across c and 1.34 eV along c.", "Up to 8 eV, the mean ε₂, smoothed by 0.1 eV, has peaks of 19 at 1.4 eV and 17 at 3.9 eV.", "Light of 589 nm lies above the direct gap, so the index there is the real part of a complex one, which we haven't tested and which can change fast with the wavelength. The mean index rises by 0.6675 from 656 to 486 nm, for an Abbe number of 3.7, which doesn't count, since the crystal absorbs at or near those wavelengths.", "Sunlight (AM1.5G) offers 61.1 mA/cm² above the band gap of 0.68 eV, of which a film 500 nm thick on a mirror, with no reflection at its front, absorbs 42.9 by direct transitions. With only the radiative loss of a perfect absorber with that gap, a film's efficiency would be 15.5%.", "Spin–orbit coupling, which is left out, narrows the least direct gap by 0.15 eV, and may move the onsets by as much.", "The remaining notes are on the crystal's structure and ground state.", "In r²SCAN+rVV10, a gap as narrow as this crystal's is often half the real one, or less."]}, "run_times": {"this_property": ["HSE06 single point with band energies (15 atoms, 50 k-points, bands at 5 k-points): 68 s on 16 vCPUs (Intel Xeon).", "HSE06 single point (15 atoms, 50 k-points): 19 s on 16 vCPUs (Intel Xeon).", "r²SCAN+rVV10 single point with independent-particle optics (15 atoms, 108 k-points, 147 bands, k·p interpolation between the k-points): 1.8 min on 4 vCPUs (Intel Xeon).", "r²SCAN+rVV10 single point with independent-particle optics (15 atoms, 108 k-points, 1 k-point for the optics, 28 empty bands): 63 s on 4 vCPUs (Intel Xeon).", "Together these used 35 vCPU-minutes."]}}